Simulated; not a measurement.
{"formula": "CaIn", "space_group": "I4/mmm", "property": "surface energy and work function", "of": {"face": "(1 1 0)", "terminations": ["In, with 2 Ca at 0.33 Å beneath it as cut", "Ca2In2, with In at 2.27 Å beneath it as cut"]}, "method": {"name": "r²SCAN on a slab", "program": "dft", "known_error": "In our r²SCAN tests, work functions were 0.2 eV too low on average and up to 0.7 (37 faces of 16 crystals), and five elements' mean surface energies within 21% of measurement; compounds' are untested."}, "notes": ["The surface stress is rough: in our test on one face of a metal, it went from 0.8 to 1.9 N/m with the mesh and the thickness.", "The cut breaks 18.4 Ca–In (3.33 to 3.41 Å), 9.2 Ca–Ca (3.70 Å) and 4.6 In–In (3.21 Å) bonds per nm², for the two new faces together.", "The slab's two sides differ, so its energy and stress are their means, and any pair of numbers is in the order of the terminations.", "The slab is bare and stoichiometric. A learned potential (PET-OMat) chose its cut and starting positions, from which r²SCAN relaxed it, with its middle held. A reconstruction may have been missed, and no other thickness was tried."], "values": {"mean_surface_energy_J_per_m2": 0.71, "work_function_eV": [3.32, 3.26], "mean_tensile_surface_stress_averaged_over_directions_N_per_m": 1.1, "outer_atoms_move_out_from_slab_middle_A": [{"In": -0.16}, {"Ca": 0.19, "In": -0.09}]}, "structure": {"cell": {"a": 7.361, "c": 8.34}, "sites": [["Ca", "4d", 0, 0.5, 0.25], ["Ca", "4e", 0, 0, 0.2078], ["In", "8h", 0.2822, 0.2822, 0]], "relaxed_in": "r²SCAN", "starting_structure": "a calculated one from the Materials Project", "slab": {"atoms": 24, "thickness_A": 15.6, "surface_cell": {"a": 6.67, "b": 6.67, "gamma": 102.6}}}, "ground_state": {"method": "r²SCAN", "program": "dft", "energy_above_hull_meV_per_atom": 0, "magnetic_order": "none"}, "run_times": {"this_property": ["The learned potential PET-OMat, first guess at the structure, which DFT may not use (8 atoms): 9 s on 4 vCPUs (AMD EPYC).", "The learned potential PET-OMat, screening and relaxations of candidate slabs, 3 runs (at most 112 atoms): from 28 s (1 face) to 2.4 min (12 faces) on 16 vCPUs, summing to 3.4 min.", "r²SCAN relaxation in a fixed cell, 6 runs (cell with vacuum): from 22 s (24 atoms, 25 k-points, 4 steps) to 55 s (48 atoms, 15 k-points, 4 steps) on 16 vCPUs (AMD EPYC), summing to 3.2 min.", "r²SCAN single point, 7 runs: from 25 s (24 atoms, 64 k-points, cell with vacuum) to 80 s (48 atoms, 32 k-points, cell with vacuum) on 16 vCPUs, summing to 4.4 min.", "r²SCAN single point, 3 runs (8 atoms): from 14 s (1,024 k-points) to 32 s (972 k-points) on 4 vCPUs (AMD EPYC), summing to 77 s.", "Together these used 3.0 vCPU-hours.", "These runs were for 6 cuts of its faces together."]}}